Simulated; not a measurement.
{"formula": "Tb2Cu(SO4)2(TeO3)2", "space_group": "P-1", "property": "band gap", "method": {"name": "HSE06, without phonons or spin–orbit coupling, but for the values that name the coupling", "program": "our DFT code", "known_error": "In our tests on nine magnetic oxides of copper, HSE06's gap was always wider than the measured one, by 1.4 eV on average."}, "notes": ["Whether the gap is direct is judged in the zone of the magnetic cell, which is twice as large as the crystal's primitive cell and folds its bands.", "Real 4f levels can lie within the gap, and absorb light below it.", "Excitations within a partly filled d shell can absorb light far below this gap.", "That is with the moments along c, and is only an estimate, since a magnet's band edges may be other states in the two methods.", "The remaining notes are on the crystal's structure and ground state.", "Tb is calculated as trivalent, with its 4f electrons held in the core, so their moment and levels are left out. Its PAW file is pslibrary's, regenerated with an added f projector that was set by agreement with VASP.", "The ground state's values with spin–orbit coupling are our DFT code's without it, plus the changes that VASP finds in r²SCAN, since our DFT code can't add it with our PAW files that hold 4f electrons in the core.", "r²SCAN can choose the wrong magnetic order, or give one to a crystal that really has none."], "structure": {"cell": {"a": 5.171, "b": 7.857, "c": 8.146, "alpha": 62.33, "beta": 74.11, "gamma": 85.34}, "sites": [["Tb", "2i", 0.0662, 0.2498, 0.5208], ["Cu", "1a", 0, 0, 0], ["Te", "2i", 0.4924, 0.7281, 0.1522], ["S", "2i", 0.2565, 0.7456, 0.7512], ["O", "2i", 0.1403, 0.7433, 0.9369], ["O", "2i", 0.1488, 0.5835, 0.7396], ["O", "2i", 0.1766, 0.9202, 0.5941], ["O", "2i", 0.2527, 0.9276, 0.1558], ["O", "2i", 0.2552, 0.5597, 0.3878], ["O", "2i", 0.2709, 0.1861, 0.7578], ["O", "2i", 0.4481, 0.2597, 0.2858]], "relaxed_in": "r²SCAN", "starting_structure": "a measured one from the Crystallography Open Database"}, "values": {"band_gap_eV": 4.34, "gap_type": "indirect, but nearly direct", "least_direct_gap_eV": 4.37, "band_gap_with_spin_orbit_eV": 4.33, "sizes_of_the_largest_moments_within_atomic_spheres_μB": {"Cu": 0.76}}, "ground_state": {"method": "r²SCAN", "program": "our DFT code", "energy_above_hull_meV_per_atom": 0, "band_gap_eV": 1.7, "band_gap_with_spin_orbit_eV": 1.69, "magnetic_order_without_4f_moments": "antiferromagnetic"}, "notes_on_the_results": {"notes": ["The gap with spin–orbit coupling is HSE06's, less the 0.01 eV that the coupling takes from the gap in VASP's r²SCAN on this structure.", "The remaining notes are on the crystal's structure and ground state.", "Tb's filled 4f level can really lie above the anions' bands, and narrow the gap greatly. Tb₂O₃'s measured optical gap is 3.8 eV (quoted by Gillen et al., arXiv:1208.0503), while in our test HSE06 gave 5.1 with Tb's 4f shell frozen."]}, "run_times": {"this_property": ["Our DFT code, HSE06 single point with band energies (42 atoms, 18 k-points, bands at 6 k-points, spin-polarised): 16 min on 32 vCPUs (AMD EPYC)."]}}